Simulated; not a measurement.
{"reaction": "GaBr3(PMe3) → GaBr3 + PMe3", "what": "Loss of PMe3 from tribromo(trimethylphosphine)gallium as a neutral molecule, in the gas", "ligands": {"PMe3": "trimethylphosphine"}, "about": "Each species is calculated as one uncharged molecule in vacuum, in its lowest form found, whatever its form in a real solid, liquid or vapour. Molecules are chosen to fill series, and some have never been made.", "series": ["Loss of PMe3 from MBr3(PMe3) as a neutral molecule, in the gas", "Loss of L from GaBr3L as a neutral molecule, in the gas", "Loss of PMe3 from Ga(PMe3)Z3 as a neutral molecule, in the gas"], "method": {"program": "The DFT code, in Gaussian basis sets, with all electrons and scalar relativity (X2C).", "structures": "Shapes, conformers and spins were searched with the learned potential OrbMol-v2. The lowest few of each spin were then relaxed in PBE0-D3(BJ), which also gave the harmonic vibrations. That used x2c-TZVPPall on C and H, and the energies' basis on other atoms.", "energies": "Single points on those structures, each with a search for lower electronic states, in x2c-TZVPPall (quadruple zeta from K on) with added diffuse functions, and with no counterpoise correction. Open shells are unrestricted, and so is a singlet where that lowers it. Each species has the spin that is lowest in ωB97M-V, which is the main method. ωB97M(2) is a double hybrid.", "CCSD(T)": "On restricted Hartree–Fock orbitals, in x2c-TZVPPall, plus MP2's change on going to x2c-QZVPPall with added diffuse functions. Hf to Hg instead have cc-pwCVTZ-PP and cc-pwCVQZ-PP, with core potentials. The valence is correlated, with any shells just under it, and the rest is frozen. It isn't extrapolated to a complete basis.", "thermal_terms": "An ideal gas at 1 bar, of rigid rotors with PBE0-D3(BJ)'s unscaled harmonic vibrations. The entropy of modes under about 100 cm⁻¹ is damped by Grimme's formula. Only one conformer counts, so entropies and free energies of floppy molecules are rough. All the methods share these terms, and the spin–orbit shift.", "charges_and_bond_orders": "Intrinsic charges and spin populations come from the DFT code's own form of intrinsic atomic orbitals, and bond orders are Wiberg–Mayer indices in similar orbitals.", "spin_orbit_coupling": "Only degenerate radicals' first-order lowering is counted, from their PBE0 orbitals, or for a free atom from the DFT code's built-in PBE atom."}, "check_against_measurements": "On 25 measured binding enthalpies of neutral ligands (mostly CO on transition metals, and amines and ethers on group 13), ωB97M-V is off by a mean of 13 kJ/mol (12%), and misses the marks that were set beforehand. Its changes between like molecules are 52% off, and 23 of the 27 clear ones have the right sign. The other methods' mean errors are PBE0-D3(BJ) 14% (a miss), r²SCAN-D4 17% (a miss), ωB97M(2) 27% (a miss), CCSD(T) 9.9% on 18. CCSD(T)'s leaves out 2 cases with a free Cu atom or opposed spins, withheld by a rule made after this check showed that such values can be far off.", "check_of_the_search": "Of 139 random reactions that were searched again, with 2.5 times the effort and other random starts, 0 of 263 species and 2 of 32 saddles came out over 4 kJ/mol lower. The largest fall in a barrier was 41 kJ/mol (13%). The reaction enthalpies moved by a mean of 0.1 kJ/mol (0.04%). That leaves out 1 whose repeat hadn't ended.", "products_less_reactants": {"enthalpy_at_298_K_kJ_per_mol": {"ωB97M-V": 141.3, "PBE0-D3(BJ)": 154.2, "r²SCAN-D4": 149.0, "ωB97M(2)": 145.0, "CCSD(T)": 144.5}, "agreement": "The 5 values agree on its sign. They span 13 kJ/mol, or 9% of ωB97M-V's.", "its_parts_kJ_per_mol": {"ωB97M-V electronic energy": 148.9, "spin–orbit shift": 0.0, "PBE0-D3(BJ) zero-point energy": -5.5, "heating to 298 K": -2.1}, "PBE0-D3(BJ)_entropy_at_298_K_J_per_mol_K": 161, "ωB97M-V_Gibbs_energy_at_1_bar_kJ_per_mol": {"298 K": 93, "500 K": 58, "700 K": 22}, "D3(BJ)_dispersion's_part_of_PBE0's_value_kJ_per_mol": 24.9}, "the_broken_bond_in_PBE0-D3(BJ)": {"ligand": "PMe3", "distances_Å": {"Ga–P": 2.375}, "bond_order": 0.67, "relaxed_force_constant_N_per_m": 123, "ligand's_intrinsic_charge_e": 0.54, "ligand's_Bader_charge_e": 0.33, "electronic_energy_to_part_the_unrelaxed_fragments_kJ_per_mol": 221, "their_relaxation_afterwards_kJ_per_mol": {"the rest": -36, "the ligand": -24}}, "ceilings_on_the_rate": {"method": "A rough ceiling, as no path was searched: the equilibrium constant, times the rate at which the two products would rejoin if every collision of hard spheres 5 Å across did so, and at most kT/h. A barrier to rejoining, a change of spin or the need to line up makes the real rate lower, perhaps by powers of ten. It's the forward rate alone, in the high-pressure limit, so a small molecule at a reactor's pressure can be far slower, and a surface far faster. The rates aren't checked against measurements, and an error of 10 kJ/mol changes one 8-fold at 300 °C. The methods share their entropies, whose error can be tenfold too, and isn't in the spread.", "200 °C": {"log10_of_the_rate_per_s": {"ωB97M-V": 2.8, "PBE0-D3(BJ)": 1.4, "r²SCAN-D4": 1.9, "ωB97M(2)": 2.4, "CCSD(T)": 2.4}, "spread_across_methods_in_powers_of_ten": 1.4, "in_ωB97M-V": {"set_by": "the products' parting", "ΔH_kJ_per_mol": 139, "log10_of_the_prefactor_of_exp(−ΔH/RT)_per_s": 18.1}}, "300 °C": {"log10_of_the_rate_per_s": {"ωB97M-V": 5.6, "PBE0-D3(BJ)": 4.4, "r²SCAN-D4": 4.9, "ωB97M(2)": 5.2, "CCSD(T)": 5.3}, "spread_across_methods_in_powers_of_ten": 1.2, "in_ωB97M-V": {"set_by": "the products' parting", "ΔH_kJ_per_mol": 137, "log10_of_the_prefactor_of_exp(−ΔH/RT)_per_s": 18.1}}, "400 °C": {"log10_of_the_rate_per_s": {"ωB97M-V": 7.5, "PBE0-D3(BJ)": 6.5, "r²SCAN-D4": 6.9, "ωB97M(2)": 7.2, "CCSD(T)": 7.3}, "spread_across_methods_in_powers_of_ten": 1.0, "in_ωB97M-V": {"set_by": "the products' parting", "ΔH_kJ_per_mol": 136, "log10_of_the_prefactor_of_exp(−ΔH/RT)_per_s": 18.0}}}, "species": [{"species": "GaBr3(PMe3)", "name": "tribromo(trimethylphosphine)gallium", "formula": "C3H9Br3GaP", "spin": "singlet", "starts_relaxed": {"by the learned potential": 32, "by DFT, until clearly higher": 1}, "in_PBE0-D3(BJ)": {"bonds_to_the_centre": [{"ligand": "Br", "count": 3, "distances_Å": {"Ga–Br": 2.316}, "bond_order": 0.89, "relaxed_force_constant_N_per_m": 164, "ligand's_intrinsic_charge_e": -0.32}, {"ligand": "PMe3", "count": 1, "distances_Å": {"Ga–P": 2.375}, "bond_order": 0.67, "relaxed_force_constant_N_per_m": 123, "ligand's_intrinsic_charge_e": 0.54}], "angles_degrees": {"Br–Ga–Br": [115], "Br–Ga–P": [103]}, "centre's_charge_e": {"intrinsic": 0.41, "Bader": 1.35}, "dipole_moment_D": 8.07, "highest_filled_level_eV": -7.65, "orbital_gap_eV": 6.73, "zero_point_energy_kJ_per_mol": 308.1, "entropy_at_298_K_J_per_mol_K": 509, "strongest_harmonic_infrared_bands_[cm⁻¹,km/mol]": [[303, 102], [972, 54], [983, 108], [1316, 35], [1453, 23]], "atoms_Å": "Ga 0.000 0.000 0.000; Br 1.539 0.761 -1.554; Br -1.815 -1.138 -0.878; Br -0.500 1.489 1.701; C 0.198 -2.484 2.420; P 1.196 -1.714 1.128; C 1.710 -3.025 -0.002; C 2.689 -1.076 1.918; H 0.753 -3.269 2.934; H -0.104 -1.716 3.133; H -0.700 -2.904 1.964; H 0.822 -3.448 -0.474; H 2.339 -2.591 -0.779; H 2.258 -3.808 0.524; H 3.325 -0.628 1.153; H 2.404 -0.298 2.627; H 3.233 -1.868 2.434"}}, {"species": "GaBr3", "name": "gallium tribromide", "formula": "Br3Ga", "spin": "singlet", "starts_relaxed": {"by the learned potential": 16, "by DFT, until clearly higher": 3}, "in_PBE0-D3(BJ)": {"bonds_to_the_centre": [{"ligand": "Br", "count": 3, "distances_Å": {"Ga–Br": 2.251}, "bond_order": 1.05, "relaxed_force_constant_N_per_m": 221, "ligand's_intrinsic_charge_e": -0.2}], "angles_degrees": {"Br–Ga–Br": [120]}, "centre's_charge_e": {"intrinsic": 0.61, "Bader": 1.4}, "dipole_moment_D": 0.0, "highest_filled_level_eV": -8.67, "orbital_gap_eV": 6.29, "zero_point_energy_kJ_per_mol": 7.2, "entropy_at_298_K_J_per_mol_K": 355, "strongest_harmonic_infrared_bands_[cm⁻¹,km/mol]": [[111, 4], [349, 129]], "atoms_Å": "Ga 0.000 0.000 0.000; Br 0.598 -1.378 -1.676; Br -0.030 2.226 -0.329; Br -0.569 -0.849 2.005"}}, {"species": "PMe3", "name": "trimethylphosphine", "formula": "C3H9P", "smiles": "CP(C)C", "spin": "singlet"}], "run_times": ["search over shapes, conformers and spins, with the learned potential OrbMol-v2, 3 runs (4 to 17 atoms): 17 to 63 s each on 4 vCPUs (AMD EPYC, Intel Xeon).", "PBE0-D3(BJ) relaxations and vibrations, in the DFT code (17 atoms): 506 s on 8 vCPUs (AMD EPYC).", "single points in four functionals, with PBE0's charges and bond orders, in the DFT code (17 atoms): 178 s on 8 vCPUs (AMD EPYC).", "PBE0-D3(BJ) relaxations and vibrations, in the DFT code, 2 runs (4 to 13 atoms): 23 to 244 s each on 4 vCPUs (AMD EPYC).", "single points in four functionals, with PBE0's charges and bond orders, in the DFT code, 2 runs (4 to 13 atoms): 42 to 56 s each on 4 vCPUs (AMD EPYC).", "CCSD(T) in a triple-zeta basis, and MP2 in a quadruple-zeta one, in the DFT code (17 atoms): 28 s on one H200.", "CCSD(T) in a triple-zeta basis, and MP2 in a quadruple-zeta one, in the DFT code, 2 runs (4 to 13 atoms): 18 to 26 s each on 16 vCPUs (AMD EPYC).", "PBE0-D3(BJ) single points of the two unrelaxed fragments, in the DFT code (4 atoms): 15 s on 8 vCPUs (AMD EPYC)."]}